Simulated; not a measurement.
{"formula": "BaAg2SiTe2S2", "space_group": "C2", "property": "effective masses", "method": {"name": "r²SCAN+rVV10 without spin–orbit coupling or phonons, as the bare bands' conductivity masses, averaged over each edge's carriers at 300 K", "program": "The DFT code and BoltzTraP2 26.3.1", "known_error": "In our tests against HSE06 with spin–orbit coupling, r²SCAN's mean masses were 8% off for the electrons of 12 semiconductors and 13% off for the holes of nine, which were mostly too light."}, "notes": ["A carrier's mass is the harmonic mean over directions.", "The distance to the next band is the least at one k-point, among the states within 0.1 eV of the edge.", "Coordinates of k are in the reciprocal axes of the conventional cell.", "The remaining notes are on the crystal's structure and ground state.", "r²SCAN+rVV10 puts Cu's and Ag's filled d levels too high, so such a compound's gap is typically 0.6 to 1.1 eV too narrow, and can close."], "structure": {"cell": {"a": 9.589, "b": 8.264, "c": 7.206, "beta": 131.65}, "sites": [["Ag", "2a", 0, 0, 0], ["Ag", "2a", 0, 0.3542, 0], ["Ba", "2b", 0, 0.6373, 0.5], ["Si", "2b", 0, 0.1102, 0.5], ["Te", "4c", 0.2089, 0.2832, 0.887], ["S", "4c", 0.1774, 0.9712, 0.4855]], "relaxed_in": "r²SCAN+rVV10", "starting_structure": "a calculated one from the Open Quantum Materials Database"}, "values": {"electron_mass_mₑ": 0.5, "electron_masses_by_direction_mₑ": {"along b": 0.43, "normal to the ab plane": 0.48, "along a": 0.64}, "electron_density_of_states_mass_mₑ": 0.49, "effective_density_of_conduction_states_at_300_K_per_cm3": 8.6e+18, "conduction_bottom_at": "zone-boundary point k = (0, 1, 0)", "distance_to_the_next_conduction_band_eV": 1.61, "hole_mass_mₑ": 0.48, "hole_masses_by_direction_mₑ": {"at 12° from the normal to the ab plane": 0.28, "at 12° from a": 0.69, "along b": 0.8}, "hole_density_of_states_mass_mₑ": 0.52, "effective_density_of_valence_states_at_300_K_per_cm3": 9.5e+18, "valence_top_at": "zone-boundary point k = (0, 1, 0)", "distance_to_the_next_valence_band_eV": 0.71}, "ground_state": {"method": "r²SCAN+rVV10", "program": "dft", "energy_above_hull_meV_per_atom": 72, "magnetic_order": "none"}, "run_times": {"this_property": ["r²SCAN+rVV10 single point with band energies, 6 runs (8 atoms, 60 k-points): from 6 s (bands at 76 k-points) to 24 s (bands at 320 k-points) on 16 vCPUs (AMD EPYC), summing to 86 s.", "BoltzTraP2, band interpolation and Boltzmann transport (8 atoms, 2 bands, 554 irreducible k-points): 22 s on 4 vCPUs (AMD EPYC).", "Together these used 24 vCPU-minutes."]}}